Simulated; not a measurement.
{"formula": "AgCd2GaS4", "space_group": "Pmn2_1", "property": "thermal expansion", "method": {"name": "the quasi-harmonic approximation to first order (Grüneisen's relation), by finite displacements in r²SCAN", "program": "The DFT code for the forces and stresses, with our own scripts for the phonons and their sums", "known_error": "In our test of r²SCAN on 31 insulators without moments, mostly simple and all bonded in three dimensions, the mean coefficient near 300 K was typically 9% from the measured one, and nine in ten were within 20%, while the seven whose axes were compared, all uniaxial, were typically 1 × 10⁻⁶/K off along an axis and 4 at worst, which a crystal that expands more may exceed."}, "notes": ["The phonons are frozen waves at 6 special wavevectors, in supercells of up to 64 atoms, with the crystal pulled and pushed by up to 0.8%.", "The modes and the stiffness are kept as at 0 K, so above 300 K a real crystal's coefficient usually rises further than these do.", "The full quasi-harmonic approximation, which lets the crystal soften as it swells and here, as a simplification, takes each frequency as a straight line in the strain, tends to overshoot in insulators.", "The listed modes are at the volume of 0 K, and their Grüneisen parameters are for pressure from all sides. A single mode's is less sure than a group's, above all at a low frequency.", "Left out are defects, melting and other changes of phase, and any anharmonicity beyond the modes' shift with strain.", "A mean coefficient is over the directions, and at one temperature unless a range is named. The bulk moduli are Reuss's bound. Those at 0 and 300 K are the static lattice's at those temperatures' volumes, so they have only the softening that comes from swelling. The modes are grouped by frequency, and their Grüneisen parameters are weighted by heat capacity. Those, the thermal pressures and any compliances are at the volume of 0 K with zero-point motion, and the mean coefficient is the thermal pressure over three times the modulus there.", "Wavevectors q are in the reciprocal axes of the conventional cell.", "The remaining notes are on the crystal's structure and ground state.", "r²SCAN puts Cu's and Ag's filled d levels too high, so such a compound's gap is typically 0.6 to 1.1 eV too narrow, and can close."], "values": {"mean_linear_expansion_at_300_K_1e-6_per_K": 6.8, "expansion_by_axis_at_300_K_1e-6_per_K": {"a": 11.5, "b": 3.8, "c": 5.0}, "thermal_pressure_by_axis_at_300_K_MPa_per_K": {"a": 1.4, "b": 1.1, "c": 1.2}, "compliances_at_0_K_per_TPa": {"S11": 19.0, "S22": 19.1, "S33": 13.7, "S12": -8.92, "S13": -4.41, "S23": -4.46}, "mean_linear_expansion_by_temperature_1e-6_per_K": {"100 K": 2.5, "200 K": 5.7, "300 K": 6.8, "400 K": 7.2, "500 K": 7.4, "700 K": 7.6, "1000 K": 7.7, "1300 K": 7.7}, "mean_linear_expansion_from_300_to_1000_K_1e-6_per_K": 7.5, "fully_quasi_harmonic_expansion_at_300_K_1e-6_per_K": 7.0, "mean_gruneisen_parameter_at_300_K": 0.77, "mean_frequency_by_half_of_the_modes_cm-1": {"lower": 82, "upper": 283}, "gruneisen_parameter_by_half_of_the_modes": {"lower": 0.1, "upper": 1.5}, "part_of_mean_expansion_by_half_of_the_modes_1e-6_per_K": {"lower": 0.6, "upper": 6.1}, "thermal_pressure_at_300_K_MPa_per_K": 1.2, "zero_point_swelling_percent_of_volume": 0.47, "volume_at_300_K_Å3_per_atom": 23.66, "density_at_300_K_g_per_cm3": 4.66, "static_bulk_modulus_GPa": 63, "bulk_modulus_at_0_K_GPa": 62, "bulk_modulus_at_300_K_GPa": 61, "heat_capacity_at_constant_pressure_at_300_K_J_per_K_mol_atoms": 23.1, "specific_heat_at_300_K_J_per_g_K": 0.348, "calculated_wavevectors": [{"at": "q = (1/2, 0, 0)", "percent_of_zone": 12.5, "modes_as_cm-1_and_gruneisen_parameter": [[35, -1.0], [35, -1.0], [36, -1.0], [36, -1.0], [45, -1.5], [45, -1.5], [53, 0.4], [53, 0.4], [63, 0.3], [63, 0.3], [74, 0.5], [74, 0.5], [75, 0.7], [75, 0.7], [77, 0.3], [77, 0.3], [88, 0.7], [88, 0.7], [128, 1.5], [128, 1.5], [147, 1.1], [147, 1.1], [151, 1.1], [151, 1.1], [213, 1.71], [213, 1.71], [228, 1.63], [228, 1.63], [235, 1.83], [235, 1.83], [243, 1.77], [243, 1.77], [262, 1.52], [262, 1.52], [266, 1.45], [266, 1.45], [286, 1.46], [286, 1.46], [302, 1.19], [302, 1.19], [328, 1.37], [328, 1.37], [339, 1.24], [339, 1.24], [345, 1.42], [345, 1.42], [356, 1.26], [356, 1.26]]}, {"at": "q = (1/2, 1/2, 0)", "percent_of_zone": 12.5, "modes_as_cm-1_and_gruneisen_parameter": [[42, -1.0], [42, -1.0], [45, -0.7], [45, -0.7], [47, 0.0], [47, 0.0], [49, -0.9], [49, -0.9], [54, -0.2], [54, -0.2], [67, -0.2], [67, -0.2], [78, 0.5], [78, 0.5], [81, 0.4], [81, 0.4], [100, 1.1], [100, 1.1], [130, 1.2], [130, 1.2], [141, 1.2], [141, 1.2], [151, 1.2], [151, 1.2], [211, 1.79], [211, 1.79], [233, 1.61], [233, 1.61], [235, 1.82], [235, 1.82], [238, 1.76], [238, 1.76], [263, 1.62], [263, 1.62], [271, 1.46], [271, 1.46], [284, 1.37], [284, 1.37], [292, 1.25], [292, 1.25], [336, 1.19], [336, 1.19], [338, 1.44], [338, 1.44], [342, 1.35], [342, 1.35], [356, 1.25], [356, 1.25]]}, {"at": "q = (1/2, 0, 1/4)", "percent_of_zone": 25.0, "modes_as_cm-1_and_gruneisen_parameter": [[38, -1.1], [38, -1.1], [40, -1.2], [40, -1.2], [45, -1.3], [45, -1.3], [49, -0.1], [49, -0.1], [60, -0.1], [60, -0.1], [70, 0.3], [70, 0.3], [75, 0.3], [75, 0.3], [80, 0.3], [80, 0.3], [94, 1.1], [94, 1.1], [130, 1.6], [130, 1.6], [147, 1.2], [147, 1.2], [153, 1.0], [153, 1.0], [214, 1.7], [214, 1.7], [226, 1.74], [226, 1.74], [235, 1.86], [235, 1.86], [245, 1.72], [245, 1.72], [260, 1.55], [260, 1.55], [269, 1.46], [269, 1.46], [286, 1.41], [286, 1.41], [298, 1.21], [298, 1.21], [329, 1.36], [329, 1.36], [339, 1.29], [339, 1.29], [346, 1.34], [346, 1.34], [354, 1.27], [354, 1.27]]}, {"at": "q = (1/2, 1/2, 1/4)", "percent_of_zone": 25.0, "modes_as_cm-1_and_gruneisen_parameter": [[39, -1.7], [39, -1.7], [43, -1.0], [43, -1.0], [48, 0.2], [48, 0.2], [53, -0.7], [53, -0.7], [54, -0.8], [54, -0.8], [68, -0.3], [68, -0.3], [74, 0.3], [74, 0.3], [77, 0.2], [77, 0.2], [107, 1.2], [107, 1.2], [135, 1.5], [135, 1.5], [144, 1.1], [144, 1.1], [149, 1.2], [149, 1.2], [213, 1.77], [213, 1.77], [226, 1.75], [226, 1.75], [238, 1.82], [238, 1.82], [243, 1.67], [243, 1.67], [262, 1.65], [262, 1.65], [273, 1.45], [273, 1.45], [284, 1.35], [284, 1.35], [290, 1.25], [290, 1.25], [334, 1.25], [334, 1.25], [338, 1.42], [338, 1.42], [345, 1.27], [345, 1.27], [353, 1.27], [353, 1.27]]}, {"at": "q = (1/2, 0, 1/2)", "percent_of_zone": 12.5, "modes_as_cm-1_and_gruneisen_parameter": [[39, -2.3], [39, -2.3], [42, -1.1], [42, -1.1], [46, -0.2], [46, -0.2], [51, -1.3], [51, -1.3], [53, -0.2], [53, -0.2], [66, 0.3], [66, 0.3], [75, 0.2], [75, 0.2], [80, 0.3], [80, 0.3], [104, 1.3], [104, 1.3], [129, 1.4], [129, 1.4], [146, 1.3], [146, 1.3], [156, 0.9], [156, 0.9], [216, 1.61], [216, 1.61], [222, 1.91], [222, 1.91], [236, 1.87], [236, 1.87], [247, 1.7], [247, 1.7], [260, 1.59], [260, 1.59], [270, 1.46], [270, 1.46], [289, 1.32], [289, 1.32], [291, 1.27], [291, 1.27], [329, 1.35], [329, 1.35], [339, 1.31], [339, 1.31], [347, 1.3], [347, 1.3], [352, 1.27], [352, 1.27]]}, {"at": "q = (1/2, 1/2, 1/2)", "percent_of_zone": 12.5, "modes_as_cm-1_and_gruneisen_parameter": [[41, -1.7], [41, -1.7], [44, -0.9], [44, -0.9], [47, -0.1], [47, -0.1], [54, -0.2], [54, -0.2], [58, -0.6], [58, -0.6], [66, -0.4], [66, -0.4], [70, 0.0], [70, 0.0], [72, 0.0], [72, 0.0], [114, 1.3], [114, 1.3], [138, 1.7], [138, 1.7], [145, 1.0], [145, 1.0], [149, 1.0], [149, 1.0], [216, 1.67], [216, 1.67], [221, 1.91], [221, 1.91], [241, 1.82], [241, 1.82], [247, 1.64], [247, 1.64], [260, 1.69], [260, 1.69], [275, 1.43], [275, 1.43], [283, 1.35], [283, 1.35], [289, 1.25], [289, 1.25], [333, 1.28], [333, 1.28], [338, 1.39], [338, 1.39], [347, 1.24], [347, 1.24], [351, 1.28], [351, 1.28]]}]}, "measured": ["Measured: density 4.726 g/cm³ (orthorhombic, X-ray density).", "Measured: density 4.7557 g/cm³ (orthorhombic, X-ray density).", "Measured: volume 23.30 Å³/atom (293 K, diffraction)."], "structure": {"cell": {"a": 8.178, "b": 6.926, "c": 6.631}, "sites": [["Ag", "2a", 0, 0.1596, 0], ["Cd", "4b", 0.2472, 0.3239, 0.496], ["Ga", "2a", 0, 0.8228, 0.4998], ["S", "2a", 0, 0.1338, 0.6146], ["S", "2a", 0, 0.8201, 0.1557], ["S", "4b", 0.2324, 0.6749, 0.6125]], "relaxed_in": "r²SCAN", "starting_structure": "a measured one from the Crystallography Open Database"}, "ground_state": {"method": "r²SCAN", "program": "dft", "energy_above_hull_meV_per_atom": 0, "magnetic_order": "none"}, "notes_on_the_results": {"notes": ["As a check, a set that samples the zone more coarsely (2 special wavevectors, in supercells of up to 32 atoms) gives a mean coefficient of 6.8 × 10⁻⁶/K and a mean Grüneisen parameter of 0.77, both at 300 K. Along an axis the two sets' coefficients differ by up to 0.9 × 10⁻⁶/K. Both sets were chosen by the learned potentials PET-OMAD and PET-MAD, which give 8.4 and 7.9 × 10⁻⁶/K for the mean coefficient at 300 K, on structures that the potentials relaxed and DFT didn't.", "In the coarser set of wavevectors, the Grüneisen parameters of the groups of modes differ by up to 0.01, and their mean frequencies by up to 1%.", "Modes with a negative Grüneisen parameter cancel 19% of what the rest adds to the mean coefficient. In the coarser set that share is 20%.", "In DFT the crystal has no imaginary mode at the wavevectors that were calculated for these numbers, near the volume that zero-point motion gives it. It is stable throughout the zone in the learned potentials PET-OMAD, PET-MAD and PET-OMat, on structures that the potentials relaxed and DFT didn't.", "A separate calculation of its harmonic spectrum, by frozen waves, found no imaginary mode at its own wavevectors."]}, "run_times": {"this_property": ["The learned potential PET-OMAD, relaxation, and quasi-harmonic phonons in supercells (16-atom unit cell): 2.4 min on 4 vCPUs (AMD EPYC).", "The learned potential PET-MAD, relaxation, and quasi-harmonic phonons in supercells (16-atom unit cell): 3.4 min on 4 vCPUs (AMD EPYC).", "The learned potential PET-OMat, relaxation, and quasi-harmonic phonons in supercells (16-atom unit cell): 2.9 min on 4 vCPUs (Intel Xeon).", "r²SCAN single point, 42 runs (16 atoms, 72 k-points): 27 to 40 s each on 4 vCPUs (AMD EPYC), summing to 22 min.", "r²SCAN single point, 432 runs: from 20 s (32 atoms, 36 k-points) to 1.9 min (64 atoms, 18 k-points) on 16 vCPUs, summing to 5.8 h.", "Together these used 94 vCPU-hours."]}}